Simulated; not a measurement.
{"material": "I4₁/amd MoB(001) on Pm-3m SmRh(100)", "family": "joints between two conductors", "design": {"substrate": "SmRh", "film": "MoB", "fit": 1}, "method": "One abrupt interface between two stoichiometric slabs in vacuum, at 0 K, with the film strained to the substrate. Indices are on the axes of each space group's standard setting. Each crystal was relaxed beforehand in r²SCAN+rVV10 in VASP. The learned potential PET-MAD ranked its faces and endings, and with D3 chose the arrangement, and but for magnetic metals and some other magnets set the film's thinning and inner displacements and each slab's far face, which DFT holds as they are. r²SCAN+rVV10 in our DFT code (PAW, 480 eV, dipole correction) relaxed up to 6 Å on each side of the interface, and the same atoms of each slab alone, for up to three pairs of endings. The values are those of the pair with the highest work of separation less the cost of its two cuts, which is the potential's less what the bare slabs gain in DFT.", "check_against_measurements": {"summary": "The works were compared with published values for 30 pairs. The 6 pairs of solid elements, whose values rest on estimated surface energies, were 0.27 J/m² off (root mean square), but the 24 of a metal on a carbide, nitride or boride, mostly measured as liquid drops and then raised by 28% (the median by which the solid metals' calculated surface energies exceed their liquids' measured surface tensions), were 1.3 J/m² too high on average, and their differences hardly beat predicting none (1.15 against 1.26 J/m²). The work functions of 41 faces, nearly all of elements, were 0.31 eV off, and 0.11 eV too low on average. Works between other compounds, and the distance, are unchecked. About a fifth of the library was added after this comparison: most of its magnets, ordered alloys and semimetals, every crystal of over 24 atoms, and those with Pr, Nd or a noble gas.", "properties": {"work of separation": {"bar": "missed, with an error in a change of 1.18 J/m², against a bar of 0.45 and 1.44 for predicting no change", "least_change_taken_as_resolved": "1.45 J/m²"}, "contact potential": {"bar": "missed, with an error in a change of 0.41 eV, against a bar of 0.30 and 0.82 for predicting no change", "least_change_taken_as_resolved": "0.45 eV"}}}, "known_limit": "Where our DFT code holds a lanthanide's 4f shell in the core, it uses pslibrary's PAW files with an added f projector. That projector was set by agreement with VASP, so a repeat in VASP isn't wholly independent.", "warnings": ["The 4f electrons of Sm are held in the core, as for a trivalent atom, by pslibrary's PAW files with an added f projector that was set by agreement with VASP.", "Nothing tests how far the two crystals would react in time, or whether this interface could be grown. Other faces, endings or oxygen contents can give very different values."], "substrate": {"formula": "SmRh", "space_group": "Pm-3m", "lattice_lengths_A": [3.468, 3.468, 3.468], "face": "(100)", "cells_in_the_ending": 1, "outer_planes_before_relaxing": "Rh, Sm at 1.7 Å", "on_the_relaxed_bare_face": "each element's outermost atom lies at a depth of 0.0 Å for Rh and 1.1 Å for Sm", "bare_work_function_eV": 4.14}, "film": {"formula": "MoB", "space_group": "I4_1/amd", "lattice_lengths_A": [3.115, 3.115, 16.951], "face": "(001)", "cells_in_the_ending": 1, "outer_planes_before_relaxing": "B, Mo at 0.7 Å, Mo at 2.5 Å", "on_the_relaxed_bare_face": "each element's outermost atom lies at a depth of 0.0 Å for B and 0.4 Å for Mo", "note": "The lattice lengths are the unstrained crystal's, and the bare levels the strained film's.", "bare_work_function_eV": 4.69}, "fit": "5 cells of MoB(001) on 4 of SmRh(100), with [120] along [010], in 48.1 Å² and 92 atoms; the film is strained by −0.4% and −0.4% in the plane and +0.5% along its normal", "values": {"work_of_separation_J_per_m2": 3.98, "shortest_distance_across_A": 2.03, "contact_potential_eV": 0.55}, "standard_errors": {}, "definitions": {"work_of_separation_J_per_m2": "The energy to part the interface into two relaxed slabs, with the film still strained.", "shortest_distance_across_A": "The shortest distance between an atom of the substrate and one of the film.", "contact_potential_eV": "The film's work function less the substrate's, on the bare faces that join."}, "search": ["the learned potential PET-MAD, with D3's dispersion, relaxed 32 placings of 2 pairs of endings, and has a work of separation of 3.96 J/m² for this one", "SmRh ends, before relaxing and in one cell of its face, in Rh, Sm at 1.7 Å", "MoB ends, before relaxing and in one cell of its face, in B, Mo at 0.7 Å, Mo at 2.5 Å", "the potential has no spin, and was given Y in place of Sm"], "other_endings": ["in the same DFT with SmRh ending in Sm, Rh at 1.7 Å, which ranks 0.80 J/m² behind: contact potential +1.29 eV and work of separation 3.12 J/m², with a bare work function of 3.39 eV for SmRh and B–Sm nearest across (its joined cell's furthest atom, of Sm, moved 0.38 Å)"], "bonding": "shortest distance across 2.03 Å (B–Rh, the film's atom first); contacts within 1.17 times their covalent radii and 0.7 Å of both atoms' shortest: B–Rh 12.5 per nm² at 2.03–2.31 Å, Mo–Rh 8.3 per nm² at 2.56–2.85 Å, B–Sm 4.2 per nm² at 2.88 Å", "structure": {"cell_A": [[6.936, 0.0, 0.0], [0.0, 6.936, 0.0], [0.0, 0.0, 38.4]], "symbols": "Sm Rh Sm Rh Sm Rh Sm Rh Sm Rh Sm Rh Sm Rh Sm Rh Sm Rh Sm Rh Sm Rh Sm Rh Sm Rh Sm Rh Sm Rh Sm Rh B Mo Mo B B Mo Mo B B Mo Mo B B Mo Mo B B Mo Mo B B Mo Mo B B Mo Mo B B Mo Mo B B Mo Mo B B Mo Mo B B Mo Mo B B Mo Mo B B Mo Mo B B Mo Mo B B Mo Mo B", "substrate_atoms": 32, "positions_from_the_learned_potential_A": [[0.0, 0.0, 7.08], [1.73, 1.73, 8.6], [0.0, 0.0, 10.37], [1.73, 1.73, 12.0], [0.0, 0.0, 13.73], [1.66, 1.66, 15.39], [6.85, 6.93, 17.31], [2.06, 1.29, 18.5], [0.0, 3.47, 7.08], [1.73, 5.2, 8.6], [0.0, 3.47, 10.37], [1.73, 5.2, 12.0], [0.0, 3.47, 13.73], [1.66, 5.25, 15.35], [0.08, 3.47, 17.31], [1.95, 5.35, 18.39], [3.47, 0.0, 7.08], [5.2, 1.73, 8.6], [3.47, 0.0, 10.37], [5.2, 1.73, 12.0], [3.47, 0.0, 13.73], [5.27, 1.81, 15.39], [3.62, 6.92, 16.87], [4.88, 2.16, 18.5], [3.47, 3.47, 7.08], [5.2, 5.2, 8.6], [3.47, 3.47, 10.37], [5.2, 5.2, 12.0], [3.47, 3.47, 13.73], [5.27, 5.14, 15.35], [3.32, 3.48, 16.88], [4.98, 5.05, 18.38], [0.7, 0.34, 31.32], [0.01, 5.19, 30.99], [0.7, 0.33, 29.08], [0.01, 5.19, 28.45], [1.39, 5.88, 27.38], [0.7, 3.8, 26.67], [1.39, 5.89, 24.89], [0.69, 3.8, 24.18], [2.79, 6.58, 23.15], [2.08, 4.5, 22.49], [2.8, 6.58, 20.68], [2.09, 4.5, 20.25], [2.09, 4.5, 31.32], [1.4, 2.42, 30.99], [2.09, 4.49, 29.08], [1.39, 2.41, 28.45], [2.78, 3.11, 27.38], [2.09, 1.03, 26.67], [2.78, 3.1, 24.89], [2.09, 1.03, 24.18], [4.16, 3.8, 23.15], [3.47, 1.72, 22.44], [4.15, 3.81, 20.68], [3.48, 1.72, 20.09], [4.87, 5.89, 31.32], [4.17, 3.8, 30.99], [4.86, 5.88, 29.08], [4.17, 3.8, 28.45], [5.56, 4.49, 27.38], [4.86, 2.41, 26.67], [5.56, 4.49, 24.89], [4.86, 2.41, 24.18], [0.01, 5.19, 23.14], [6.23, 3.11, 22.42], [0.01, 5.19, 20.55], [6.21, 3.12, 20.01], [6.25, 3.11, 31.32], [5.56, 1.03, 30.99], [6.25, 3.1, 29.08], [5.56, 1.02, 28.45], [0.01, 1.72, 27.38], [6.25, 6.58, 26.67], [0.01, 1.72, 24.87], [6.26, 6.58, 24.19], [1.39, 2.41, 23.14], [0.72, 0.34, 22.42], [1.35, 2.48, 20.63], [0.73, 0.32, 20.01], [3.48, 1.72, 31.32], [2.79, 6.58, 30.99], [3.48, 1.72, 29.08], [2.78, 6.57, 28.45], [4.17, 0.33, 27.38], [3.48, 5.19, 26.67], [4.17, 0.34, 24.89], [3.48, 5.19, 24.21], [5.56, 1.03, 23.14], [4.87, 5.88, 22.49], [5.6, 0.97, 20.64], [4.86, 5.88, 20.25]], "relaxed_positions_A": [[0.0, 0.0, 7.08], [1.73, 1.73, 8.6], [0.0, 0.0, 10.37], [1.73, 1.73, 12.0], [0.0, 0.0, 13.73], [1.64, 1.69, 15.42], [6.87, 6.94, 17.45], [2.1, 1.33, 18.63], [0.0, 3.47, 7.08], [1.73, 5.2, 8.6], [0.0, 3.47, 10.37], [1.73, 5.2, 12.0], [0.0, 3.47, 13.73], [1.66, 5.23, 15.39], [0.07, 3.46, 17.45], [1.99, 5.3, 18.47], [3.47, 0.0, 7.08], [5.2, 1.73, 8.6], [3.47, 0.0, 10.37], [5.2, 1.73, 12.0], [3.47, 0.0, 13.73], [5.3, 1.78, 15.42], [3.59, 6.94, 16.92], [4.85, 2.13, 18.63], [3.47, 3.47, 7.08], [5.2, 5.2, 8.6], [3.47, 3.47, 10.37], [5.2, 5.2, 12.0], [3.47, 3.47, 13.73], [5.28, 5.17, 15.39], [3.35, 3.45, 16.92], [4.95, 5.1, 18.47], [0.7, 0.34, 31.46], [0.01, 5.2, 31.13], [0.7, 0.34, 29.23], [0.0, 5.19, 28.59], [1.39, 5.89, 27.52], [0.7, 3.81, 26.81], [1.39, 5.89, 25.03], [0.69, 3.81, 24.32], [2.78, 6.58, 23.29], [2.09, 4.51, 22.61], [2.78, 6.58, 20.82], [2.08, 4.49, 20.34], [2.09, 4.5, 31.46], [1.39, 2.42, 31.13], [2.09, 4.5, 29.23], [1.39, 2.42, 28.59], [2.78, 3.11, 27.52], [2.08, 1.03, 26.81], [2.78, 3.11, 25.04], [2.09, 1.03, 24.33], [4.16, 3.8, 23.29], [3.47, 1.72, 22.59], [4.17, 3.81, 20.82], [3.47, 1.72, 20.24], [4.86, 5.89, 31.46], [4.17, 3.81, 31.13], [4.86, 5.88, 29.23], [4.17, 3.8, 28.59], [5.55, 4.5, 27.52], [4.86, 2.42, 26.81], [5.56, 4.5, 25.03], [4.86, 2.42, 24.33], [0.0, 5.19, 23.26], [6.24, 3.1, 22.58], [0.0, 5.19, 20.71], [6.22, 3.11, 20.2], [6.25, 3.12, 31.46], [5.56, 1.03, 31.13], [6.25, 3.11, 29.23], [5.55, 1.03, 28.59], [0.0, 1.72, 27.52], [6.25, 6.58, 26.81], [0.0, 1.72, 25.03], [6.25, 6.58, 24.32], [1.39, 2.42, 23.28], [0.7, 0.35, 22.58], [1.34, 2.47, 20.79], [0.72, 0.34, 20.2], [3.47, 1.73, 31.46], [2.78, 6.58, 31.13], [3.47, 1.72, 29.23], [2.78, 6.58, 28.59], [4.17, 0.34, 27.52], [3.47, 5.19, 26.81], [4.17, 0.34, 25.04], [3.47, 5.19, 24.34], [5.55, 1.03, 23.28], [4.85, 5.88, 22.62], [5.6, 0.98, 20.79], [4.86, 5.9, 20.34]], "largest_force_eV_per_A": 0.031}, "run_times": ["structure search with the learned potential PET-MAD and D3 (92 atoms): 142 s on 16 vCPUs (AMD EPYC).", "r²SCAN+rVV10 relaxation of a slab in our DFT code, 5 runs (32 to 92 atoms): 35 to 270 s each on 16 vCPUs (AMD EPYC, Intel Xeon).", "r²SCAN+rVV10 single point of a slab in our DFT code, 5 runs (32 to 92 atoms): 24 to 747 s each on 16 vCPUs (AMD EPYC, Intel Xeon)."]}